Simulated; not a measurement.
{"formula": "CuIn3", "space_group": "Pnma", "property": "plasma frequency and Fermi velocity", "method": {"name": "r²SCAN", "program": "The DFT code and BoltzTraP2 26.3.1", "known_error": "In our tests on 28 metals, its plasma frequencies missed the measured ones by 13% in the median and were mostly too high, most of all in the magnets Fe and FeSn, at 1.7 and 2.6 times the measured."}, "notes": ["BoltzTraP2 interpolated the bands from 1840 irreducible k-points. The sums over the Fermi surface are at 300 K, without spin–orbit coupling. The plasma frequency is Drude's, unscreened. All electrons are taken to have one mean free path λ, which isn't calculated. Correlations that make electrons heavier are left out."], "structure": {"cell": {"a": 7.004, "b": 8.347, "c": 5.928}, "sites": [["Cu", "4c", 0.1298, 0.25, 0.0462], ["In", "4c", 0.4949, 0.25, 0.8906], ["In", "8d", 0.1792, 0.5535, 0.8533]], "relaxed_in": "r²SCAN", "starting_structure": "a calculated one from the Alexandria database"}, "values": {"plasma_frequency_eV": 6.77, "rms_fermi_velocity_1e5_m_per_s": 10.3, "resistivity_times_mean_free_path_1e-16_ohm_m2": 11.6, "lowest_plasma_frequency_eV": 5.42, "highest_plasma_frequency_eV": 7.49, "resistivity_times_mean_free_path_along_best_axis_1e-16_ohm_m2": 9.7, "resistivity_times_mean_free_path_along_worst_axis_1e-16_ohm_m2": 17.3}, "ground_state": {"method": "r²SCAN", "program": "dft", "energy_above_hull_meV_per_atom": 79, "magnetic_order": "none"}, "notes_on_the_results": {"notes": ["The plasma frequency is 7.49 eV along b, 7.20 along c and 5.42 along a, with a root mean square of 6.77. On their own k-mesh, these sums have 0.36 states per eV and atom at the Fermi level.", "The resistivity times λ is 9.70 × 10⁻¹⁶ Ω m² along b, 10.3 along c and 17.3 along a, with a harmonic mean of 11.6."]}, "run_times": {"this_property": ["r²SCAN single point with band energies, 10 runs (16 atoms, 144 k-points): from 11 s (bands at 54 k-points) to 1.9 min (bands at 320 k-points) on 16 vCPUs, summing to 8.9 min.", "BoltzTraP2, band interpolation and Boltzmann transport, 5 runs (16 atoms, 10 bands): from 9 s (54 irreducible k-points) to 28 s (1,840 irreducible k-points) on 4 vCPUs (AMD EPYC), summing to 86 s.", "Together these used 2.5 vCPU-hours."]}}